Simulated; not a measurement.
{"formula": "Ca5Mn4O9", "space_group": "Cm", "property": "lattice thermal conductivity", "of": {"temperature_K": 300}, "method": {"name": "the phonons' Boltzmann equation with three-phonon, four-phonon and isotope scattering but none by spins, and wave-like tunnelling between branches, on forces from r²SCAN+U", "program": "The DFT code, phono3py 4.13 and FourPhonon 1.3, with our own scripts for the force constants", "known_error": "In our test of r²SCAN near 300 K on 7 crystals with such strongly damped phonons, it was typically a factor of 1.4 from the measured value, and mostly too low. None of those was a metal or a magnet, or held hydrogen."}, "notes": ["The crystal is taken as perfectly ordered, and any mixing of its elements on one kind of site, as in a solid solution, would usually lower the conductivity, and greatly if their masses differ widely.", "The conductivity is a mean over directions, for the perfect lattice as it is at 0 K, whether or not that survives to this temperature.", "The force constants were fitted to the forces in 70 randomly displaced supercells, with Born charges found by perturbation theory with PBEsol+U, on the crystal as relaxed in that, with a U of 3.9 eV on Mn.", "The strongest bonds set the cubic forces' share, which says little of a loosely held atom.", "The carriers' medians are weighted by the heat that each mode carries, and that of the free path needn't be the product of the other two. These medians follow whichever modes still carry the heat, so more scattering can raise them.", "Branches are counted from the lowest at each wavevector.", "The phonons' mesh has 390 wavevectors, and a listed mode's share of the heat is that of all its equivalent wavevectors together. The modes nearest Γ also stand for the longer waves that the mesh misses, so their shares, and those of the lowest frequencies, depend on the mesh. The four-phonon rates are sampled at random, so the lifetime and share of a mode that is scattered mostly that way can be far off.", "Tunnelling between branches is in the conductivity, and is left out of the shares of the heat and of the medians.", "This cell is nearly made up of copies of a smaller one, whose branches it folds together, so tunnelling's share isn't settled. In our test, on structures that a learned potential relaxed and with its forces, practically pure MgO, Si and AlN in cells of 16 to 64 atoms got 11 to 25% less conductivity than in their own cells, and up to 22% of it counted as tunnelling, against under 1%.", "An element's sites are numbered in the order in which the structure lists them.", "The heat capacity and the diffusivity too are the vibrations' alone.", "Wavevectors q are in the reciprocal axes of the conventional cell.", "The remaining notes are on the crystal's structure and ground state.", "In our tests on oxides of divalent Mn or Ni, the gap in r²SCAN with a U was mostly too narrow, by up to 1.8 eV.", "r²SCAN+U can choose the wrong magnetic order, or give one to a crystal that really has none."], "caution": "Some of these results are doubtful; see the notes after them.", "structure": {"cell": {"a": 16.954, "b": 3.287, "c": 9.811, "beta": 124.94}, "sites": [["Ca", "2a", 0, 0, 0], ["Ca", "2a", 0.0028, 0, 0.6568], ["Ca", "2a", 0.3289, 0, 0.6568], ["Ca", "2a", 0.3364, 0, 0.3233], ["Ca", "2a", 0.6697, 0, 0.9921], ["Mn", "2a", 0.0048, 0, 0.3268], ["Mn", "2a", 0.3333, 0, 0.9914], ["Mn", "2a", 0.6666, 0, 0.6567], ["Mn", "2a", 0.667, 0, 0.3265], ["O", "2a", 0.1632, 0, 0.4864], ["O", "2a", 0.1682, 0, 0.1658], ["O", "2a", 0.1711, 0, 0.8216], ["O", "2a", 0.5008, 0, 0.8263], ["O", "2a", 0.5027, 0, 0.17], ["O", "2a", 0.5064, 0, 0.4909], ["O", "2a", 0.829, 0, 0.8292], ["O", "2a", 0.8309, 0, 0.4881], ["O", "2a", 0.8383, 0, 0.1536]], "relaxed_in": "r²SCAN+U (U = 1.7 eV on Mn)", "starting_structure": "a calculated one from the Materials Project"}, "values": {"conductivity_W_per_m_K": 3.5, "conductivity_by_axis_W_per_m_K": {"a": 3.4, "b": 4.0, "c": 2.9}, "principal_conductivities_W_per_m_K": [2.9, 3.7, 4.0], "isotopically_pure_conductivity_W_per_m_K": 3.5, "conductivity_in_100_nm_grains_W_per_m_K": 2.6, "conductivity_by_axis_within_one_100_nm_grain_W_per_m_K": {"a": 2.3, "b": 3.2, "c": 2.2}, "frequency_below_which_heat_is_carried_in_100_nm_grains_cm-1": {"50%": 81, "90%": 305}, "percent_of_heat_by_the_lowest_three_branches_in_100_nm_grains": 59, "lattice_thermal_diffusivity_mm2_per_s": 1.3, "isochoric_heat_capacity_MJ_per_m3_K": 2.82, "heat_carriers": {"median_free_path_nm": 26, "median_speed_km_per_s": 4.1, "median_lifetime_ps": 5.9, "percent_of_heat_capacity_that_carries_half_the_heat": 0.27}, "frequency_below_which_heat_is_carried_cm-1": {"50%": 62, "90%": 238}, "percent_of_heat_by_frequency_cm-1": {"0 to 50": 34, "50 to 100": 37, "100 to 150": 7, "150 to 200": 5, "200 to 250": 6, "250 to 300": 2, "300 to 350": 2, "over 350": 5}, "percent_of_heat_by_branch": {"1": 16, "2": 39, "3": 18, "4": 2, "5": 1, "6": 2, "7 to 54": 23}, "modes_that_carry_the_most_heat": [{"branch": 2, "at": "q = (1/3, 0, 0)", "equivalent_wavevectors": 2, "frequency_cm-1": 35, "speed_km_per_s": 4.2, "lifetime_ps": 72, "percent_of_heat": 8.0}, {"branch": 2, "at": "q = (0, 1/13, 0)", "equivalent_wavevectors": 2, "frequency_cm-1": 33, "speed_km_per_s": 4.3, "lifetime_ps": 50, "percent_of_heat": 6.1}, {"branch": 1, "at": "q = (1/3, 0, 0)", "equivalent_wavevectors": 2, "frequency_cm-1": 34, "speed_km_per_s": 4.2, "lifetime_ps": 52, "percent_of_heat": 5.6}, {"branch": 3, "at": "q = (1/3, 0, −1/5)", "equivalent_wavevectors": 2, "frequency_cm-1": 56, "speed_km_per_s": 7.3, "lifetime_ps": 17, "percent_of_heat": 5.3}, {"branch": 2, "at": "q = (1/3, 1/13, −1/5)", "equivalent_wavevectors": 4, "frequency_cm-1": 46, "speed_km_per_s": 4.1, "lifetime_ps": 25, "percent_of_heat": 4.5}, {"branch": 2, "at": "q = (0, 1/13, 1/5)", "equivalent_wavevectors": 4, "frequency_cm-1": 48, "speed_km_per_s": 4.1, "lifetime_ps": 21, "percent_of_heat": 3.8}, {"branch": 3, "at": "q = (0, 0, 1/5)", "equivalent_wavevectors": 2, "frequency_cm-1": 61, "speed_km_per_s": 7.2, "lifetime_ps": 10, "percent_of_heat": 3.3}, {"branch": 3, "at": "q = (0, 1/13, 0)", "equivalent_wavevectors": 2, "frequency_cm-1": 56, "speed_km_per_s": 6.9, "lifetime_ps": 8.4, "percent_of_heat": 2.6}], "heat_capacity_weighted_anharmonic_linewidth_percent_of_frequency": 4.3, "cubic_forces_at_classical_thermal_displacements_percent_of_harmonic": 16, "four_phonon_percent_of_heat_carrying_phonons_scattering": 16, "tunnelling_percent_of_conductivity": null}, "ground_state": {"method": "r²SCAN+U", "program": "dft", "energy_above_hull_meV_per_atom": 24, "magnetic_order": "antiferromagnetic"}, "notes_on_the_results": {"notes": ["The direction of the lowest principal value lies 1° from c.", "The forces are those of the antiferromagnetic state that was calculated, at 0 K. Its spins then have less symmetry than the crystal, so the fit averages the force constants over their domains, and misses the harmonic forces by 2.2%. Heat that the spins carry is left out, and so is their scattering of phonons. That scattering would lower the lattice's part, above all where the spins are disordered. In our test at 300 K, MnF₂, MnO and MnTe, and NiO and Fe₂O₃ with a U, came out at 0.7 to 1.4 times their measured conductivities, but Cr₂O₃ at 3.4 times.", "The conductivity would be 17% higher without four-phonon scattering, and 1% lower in the relaxation-time approximation.", "Our own correction for the longest sound waves, which phono3py's mesh samples poorly, gives 16% of the conductivity.", "The grains' walls are taken to scatter every phonon. The conductivity in grains includes 0.78 W/(m K) of tunnelling, which was calculated again with the walls' scattering added to the modes' widths. The values by axis within one grain include tunnelling.", "Tunnelling isn't calculated again for the mean values without four-phonon scattering and with one isotope of each element, but is held at 0.78 W/(m K).", "By the fitted force constants, the lowest optical mode at Γ is 102 cm⁻¹, moving the atoms mostly along b, with 94% of its kinetic energy on Mn (44% on Mn4 and 40% on Mn3); and the lowest mode of the waves that double the cell, at q = (0, 0, 1/2), is 70 cm⁻¹, moving the atoms mostly along b, with 65% of its kinetic energy on Mn (28% on Mn4 and 27% on Mn1), 19% on Ca and 15% on O. A mode can be low because its atoms are heavy, so these shares needn't show which atom is held most loosely.", "At 300 K its phonons are strongly damped. Heat then also shifts their frequencies, which is left out, and can change the value by a third or more.", "A separate calculation of its harmonic spectrum, by frozen waves, found no imaginary mode at its own wavevectors.", "The remaining notes are on the crystal's structure and ground state.", "In its magnetic order, a distortion shifts atoms by up to 0.02 Å, which is averaged out in the structure that is given."]}, "run_times": {"this_property": ["Drawing of randomly displaced supercells: 5 s on 4 vCPUs (AMD EPYC).", "r²SCAN+U single point, 74 runs (spin-polarised): from 17 s (108 atoms, 2 k-points) to 2.2 min (180 atoms, 4 k-points) on 16 vCPUs (AMD EPYC), summing to 66 min.", "PBEsol+U single point, 2 runs (36 atoms, spin-polarised): 24 s (36 k-points) and 52 s (96 k-points) on 16 vCPUs (AMD EPYC).", "PBEsol+U relaxation (36 atoms, 36 k-points, spin-polarised, 5 steps): 56 s on 16 vCPUs (AMD EPYC).", "PBEsol+U single point with band energies, 2 runs (36 atoms, 96 k-points, spin-polarised): 89 s (bands at 29 k-points) and 3.0 min (bands at 116 k-points) on 16 vCPUs (AMD EPYC).", "PBEsol+U DFPT permittivity and Born charges with their ground state (36 atoms, 36 k-points, further k-points of its own for the field's response, spin-polarised): 2.1 min on 16 vCPUs (AMD EPYC).", "phono3py and FourPhonon, phonon Boltzmann transport with three-phonon scattering and randomly sampled four-phonon processes, after a fit of force constants to given forces (18 atoms, 390 three-phonon q-points): 10 min on 16 vCPUs (AMD EPYC).", "Together these used 23 vCPU-hours."]}}